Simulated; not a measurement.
{"formula": "NaSbS2", "space_group": "C2/c", "property": "relaxed structure and ground state", "method": {"name": "r²SCAN+D4", "program": "dft", "in_general": "The crystal is relaxed with density functional theory in a plane-wave PAW code, using r²SCAN+D4, with spin. That is r²SCAN, a meta-GGA functional, with the D4 correction for dispersion forces. DFT starts from a learned potential's guess (PET-MAD or PET-OMat) where that lies near the starting structure, and from the starting structure too where the guess goes far. A few collinear magnetic orders are tried wherever a moment survives, and the relaxation keeps the starting symmetry unless such an order lowers it. All this is at 0 K, for perfectly ordered crystals, without zero-point energy, spin–orbit coupling or a Hubbard U. D4 adds an attraction between pairs of atoms, whose strength goes by their elements, their numbers of neighbours and their estimated charges, and a term for triples. For many elements the pairs' strength can change abruptly with the number of neighbours, which put steps of up to 40 meV per atom in the energies of their measured crystals as we scaled the cells. Such steps turned up with Be, Na, Mg, K, Ca, Cr, Mn, Fe, Co, Ni, Rb, Sr, Tc, Ru, Pd, In, Sn, Cs, Ba, Eu, Re, Os, Tl and Pb, though seldom with some of them. Smaller ones, of up to about 7 meV per atom, also turned up with some of the other elements, most often Mo and W.", "caveats": ["It was published in P-1, but has C2/c within 0.1 Å."]}, "notes": ["The dispersion term of r²SCAN+D4 can change abruptly with an atom's number of neighbours. As we scaled measured crystals' cells, this put steps of up to 18 meV per atom in the energies of some with Na. We didn't check this crystal or its elements' references for such a step. One could make its cell and energy wrong."], "structure": {"cell": {"a": 8.229, "b": 8.23, "c": 6.839, "beta": 124.67}, "sites": [["Na", "4e", 0, 0.1341, 0.25], ["Sb", "4e", 0, 0.6034, 0.25], ["S", "8f", 0.2228, 0.4103, 0.2415]], "relaxed_in": "r²SCAN+D4", "starting_structure": "a measured one from the Crystallography Open Database", "before_relaxation": {"space_group": "P-1", "cell": {"a": 5.825, "b": 5.828, "c": 6.833, "alpha": 113.46, "beta": 113.48, "gamma": 90.07}, "sites": [["Na", "2i", 0.1338, 0.3684, 0.2495], ["Sb", "2i", 0.3972, 0.1027, 0.75], ["S", "2i", 0.1907, 0.8681, 0.2594], ["S", "2i", 0.3681, 0.6909, 0.7601]]}}, "values": {"volume_Å3_per_atom": 23.81, "density_g_per_cm3": 3.64, "formation_energy_eV_per_atom": -0.81, "band_gap_eV": 1.09, "least_direct_gap_eV": 1.15, "magnetic_order": "none"}, "measured": ["Measured at an unlisted temperature, in space group P-1: a = 5.825 Å, b = 5.828 Å, c = 6.833 Å, α = 113.46°, β = 113.48° and γ = 90.07° (Zhurnal Strukturnoi Khimii 20, 148, 1979; COD 1530128). The relaxed volume is 0.6% smaller. The relaxed crystal is more symmetric than the measured one: its cell's shape differs by strains of up to 0.4%, and its atoms are displaced by up to 0.02 Å."], "notes_on_the_results": {"notes": ["Relaxed NaSbS₂: space group C2/c, 8 atoms in the primitive cell, 23.81 Å³ per atom, 3.64 g/cm³", "The crystal began in space group P-1 with 8 atoms in the primitive cell, and ended within 0.03 Å of this higher symmetry.", "Neighbours: Na has 6 S (2 at 2.90, 2 at 2.91 and 2 at 2.94 Å) [NaS₆ octahedron, angles 79 to 101°]. Sb has 4 S (2 at 2.45 and 2 at 2.77 Å, the nearest two 99° apart) [SbS₄, with angles of 86, 91, 99 and 175°]. S has 2 Sb at 2.45 and 2.77 Å and 3 Na (1 at 2.90, 1 at 2.91 and 1 at 2.94 Å). The shortest Sb–Sb distance is 3.82 Å and Na–Sb 3.86 Å.", "Formation energy: −0.810 eV per atom, from bcc Na (space group Im-3m), rhombohedral Sb (space group R-3m) and orthorhombic S₈ (space group Fddd).", "Magnetism: no moments survive from a start with parallel spins.", "Band gap (r²SCAN+D4): 1.09 eV, indirect, from the zone-boundary point k = (0, 1, 0) to a point near k = (0.95, 0, −0.57). The least direct gap is 1.15 eV, at the zone-boundary point k = (0, 1, 0). Here k is in the reciprocal axes of the conventional cell."]}, "run_times": {"this_calculation": ["r²SCAN+D4 single point (8 atoms, 4×4×4 k-mesh, spin-polarised): 41 s on 4 vCPUs (Intel Xeon).", "r²SCAN+D4 relaxation, 2 runs (8 atoms, 8 steps): 13 s (4×4×4 k-mesh) and 28 s (240 k-points) on 16 vCPUs (AMD EPYC).", "r²SCAN+D4 single point with band energies (8 atoms, 4×4×4 k-mesh, bands at 198 k-points): 7 s on 16 vCPUs (AMD EPYC).", "r²SCAN+D4 single point with band energies, 4 runs (8 atoms, 4×4×4 k-mesh): from 6 s (bands at 15 k-points) to 10 s (bands at 46 k-points) on 4 vCPUs (AMD EPYC), summing to 30 s.", "Together these used 18 vCPU-minutes."]}}